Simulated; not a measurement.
{"formula": "Sr2BiGaO6", "space_group": "P2_1/c", "property": "Bader charges", "method": {"name": "r²SCAN, with Bader's analysis of the density", "program": "our DFT code", "known_error": "In our tests on over 100 crystals, our DFT code's and VASP's mean charges of an element differed by 0.01 e in the median, and by about 0.3 e at most, in perchlorates, where our DFT code's match a calculation with all the electrons."}, "notes": ["A Bader charge is not an oxidation state: in a salt it's usually smaller, and in an alloy it also counts how the atoms share the space.", "Our own script averages the atoms' charges, and gives any maximum of the density on a bond between two like atoms of a non-metal or metalloid to those atoms.", "The values leave out spin–orbit coupling.", "The remaining notes are on the crystal's structure and ground state.", "The gap in r²SCAN is typically 20 to 30% too narrow, by our tests."], "values": {"mean_charges_e": {"Sr": 1.63, "Bi": 2.57, "Ga": 2.02, "O": -1.31}, "mean_basin_volumes_Å3": {"Sr": 15.9, "Bi": 12.1, "Ga": 7.0, "O": 13.3}}, "structure": {"cell": {"a": 5.698, "b": 5.69, "c": 9.844, "beta": 125.22}, "sites": [["Sr", "4e", 0.2564, 0.0274, 0.751], ["Bi", "2a", 0, 0, 0], ["Ga", "2d", 0.5, 0, 0.5], ["O", "4e", 0.1913, 0.0117, 0.2568], ["O", "4e", 0.2587, 0.7118, 0.0343], ["O", "4e", 0.3237, 0.2245, 0.0347]], "relaxed_in": "r²SCAN", "starting_structure": "a calculated one from the Alexandria database"}, "ground_state": {"method": "r²SCAN", "program": "our DFT code", "energy_above_hull_meV_per_atom": 16, "magnetic_order": "none"}, "run_times": {"this_property": ["Our DFT code, r²SCAN single point with Bader charges (20 atoms, 150 k-points): 12 s on 16 vCPUs (AMD EPYC)."]}}